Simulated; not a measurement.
{"formula": "MnNbF6", "space_group": "Fm-3m", "property": "electronic permittivity and Born charges", "method": {"name": "HSE06 perturbation theory, with the ions held, on the structure from r²SCAN+U (U = 1.7 eV on Mn), in its magnetic order and averaged over that order's domains", "program": "dft", "known_error": "In our tests of HSE06 on 15 magnetic insulators, beside four in which it gave no value or didn't finish, the electronic permittivity was typically 6% from the measured one, and no crystal's mean error was much over 10%, except in two compounds of Eu, whose values were 20 and 51% too high, but no tested crystal had a moment on a 4d or 5d metal."}, "notes": ["The indices and the reflectance, at normal incidence, hold well below the gap and above the vibrations, and the polarisability is by Clausius and Mossotti's relation.", "Tensors have x along a and y in the plane of a and b, and a Born tensor is that of the atom at its site's listed position, with a row for each direction of the field.", "The remaining notes are on the crystal's structure and ground state.", "r²SCAN+U can choose the wrong magnetic order, or give one to a crystal that really has none."], "caution": "Some of these results are doubtful; see the notes after them.", "structure": {"cell": {"a": 8.183}, "sites": [["Mn", "4a", 0, 0, 0], ["Nb", "4b", 0.5, 0.5, 0.5], ["F", "24e", 0.2576, 0, 0]], "relaxed_in": "r²SCAN+U (U = 1.7 eV on Mn)", "starting_structure": "a calculated one from the Materials Cloud three-dimensional crystals database, as copied in the data set Massive Atomic Diversity"}, "values": {"electronic_permittivity": 2.1, "refractive_index": 1.45, "principal_refractive_indices": [1.451, 1.451, 1.451], "birefringence": 0.0, "reflectance_below_the_gap": 0.034, "electronic_polarisability_Å3_per_formula_unit": 8.8, "electronic_permittivity_tensor": [[2.1, 0, 0], [0, 2.1, 0], [0, 0, 2.1]], "born_charges_e": [{"site": "Mn", "mean": 2.68}, {"site": "Nb", "mean": 4.54}, {"site": "F", "mean": -1.2, "tensor": [[-2.45, 0, 0], [0, -0.58, 0], [0, 0, -0.58]]}]}, "ground_state": {"method": "r²SCAN+U", "program": "dft", "energy_above_hull_meV_per_atom": 7, "magnetic_order": "antiferromagnetic"}, "notes_on_the_results": {"notes": ["Where the gap without exact exchange is narrow or closed, as it is here, HSE06's electronic permittivity can be far off.", "The structure's stability wasn't tested in HSE06. In r²SCAN+U a vibration at Γ is imaginary, at 33i cm⁻¹.", "The remaining notes are on the crystal's structure and ground state.", "The crystal lies 7 meV per atom above another structure of this formula, a measured one (COD 1507759) in space group R-3.", "In its magnetic order, a distortion strains the crystal by up to 0.2% and shifts atoms by up to 0.05 Å, which is averaged out in the structure that is given.", "The crystal has moments on Nb, which has no U, and in our tests on such compounds the gap in r²SCAN+U was typically a third of HSE06's."]}, "run_times": {"this_property": ["HSE06 single point (16 atoms, 36 k-points, spin-polarised): 23 s on 16 vCPUs (AMD EPYC).", "HSE06 DFPT permittivity and Born charges with their ground state (16 atoms, 36 k-points, 144-point k-mesh for the field's response in a reduced basis, 2×2×2 k-mesh for the exact exchange in that response, spin-polarised): 37 min on 32 vCPUs (AMD EPYC).", "Together these used 20 vCPU-hours."]}}